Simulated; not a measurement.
{"formula": "Rb4NaPu3O12", "space_group": "C2/m", "property": "relaxed structure and formation energy", "method": {"name": "r²SCAN+U (U = 1 eV on Pu)", "program": "dft", "known_error": "On 18 oxides and halides of Np and Pu in our tests, each left out of the fit of its elements' energies, it missed measured formation enthalpies by 0.04 eV per atom on average, but, partly against estimated enthalpies, it put some halides 0.05 to 0.27 too low."}, "notes": ["A learned potential took the relaxation's first steps, and DFT finished it. No distortion of lower symmetry was looked for, except any that an order of spins or orbitals brings, so the crystal may be unstable against one.", "The values with spin–orbit coupling rest on a further run, with no atom moved and the spins started along c. All the others leave it out.", "The hull is built from a list of measured and predicted phases of these elements, in the same method. Most of those were relaxed by a learned potential and then loosely by DFT, which in a few left the potential's cell as it was.", "The energies of the metals with a U, and of O₂, F₂ and Cl₂, each have a shift that is fitted to measured formation enthalpies.", "The density takes Pu's mass number as 244.", "A label such as Rb1 counts that element's sites, in the structure's order.", "The formation energy is relative to bcc Rb, bcc Na, Pu's fitted energy and O₂'s fitted energy.", "The moments on plutonium are the spins alone, without the orbital moment, which opposes the spin and is usually as large or larger. The real moments on plutonium, and their order, may be quite different, or they may vanish.", "Plutonium has no stable isotope, so this crystal is radioactive.", "The formation energy isn't corrected for spin–orbit coupling.", "In our tests on NpO₂ and PuO₂, the gap in r²SCAN+U was 0.9 to 1.4 eV too narrow (against the measured gaps in McCleskey et al., J. Appl. Phys. 113, 013515, 2013).", "r²SCAN+U can choose the wrong magnetic order, or give one to a crystal that really has none.", "With a U, an order of the f orbitals can distort a crystal far more than it really does."], "caution": "Some of these results are doubtful; see the notes after them.", "structure": {"cell": {"a": 8.634, "b": 12.223, "c": 7.471, "beta": 125.08}, "sites": [["Rb", "2a", 0, 0, 0], ["Rb", "2b", 0, 0.5, 0], ["Rb", "4f", 0.25, 0.25, 0.5], ["Na", "2c", 0, 0, 0.5], ["Pu", "2d", 0, 0.5, 0.5], ["Pu", "4e", 0.25, 0.25, 0], ["O", "4g", 0, 0.2492, 0], ["O", "4i", 0.284, 0, 0.5001], ["O", "8j", 0.1202, 0.3795, 0.7407], ["O", "8j", 0.141, 0.1433, 0.7866]], "relaxed_in": "r²SCAN+U (U = 1 eV on Pu)", "before_relaxation": {"source": "a calculated one from the Alexandria database", "space_group": "Im-3m", "cell": {"a": 8.712}, "sites": [["Rb", "8c", 0.25, 0.25, 0.25], ["Na", "2a", 0, 0, 0], ["Pu", "6b", 0, 0.5, 0.5], ["O", "12d", 0.25, 0, 0.5], ["O", "12e", 0.2843, 0, 0]]}}, "values": {"formation_energy_eV_per_atom": -2.449, "energy_above_hull_meV_per_atom": 0, "band_gap_eV": 0.97, "density_g_per_cm3": 6.63, "volume_Å3_per_atom": 16.13, "magnetic_order": "ferrimagnetic", "kind_of_order_is_decided_in_this_method": true, "net_moment_μB_per_formula_unit": 3.0, "band_gap_with_spin_orbit_eV": 0.88, "dimensions_of_bonding": 3, "is_polar": false, "nearest_neighbours_Å": {"Pu–O": 1.84, "Na–O": 2.45, "Rb–O": 3.05}, "neighbours": {"Rb1, Rb2 and Rb3": "12 O at 3.05 to 3.09 Å [RbO₁₂ cuboctahedron]", "Na": "6 O (2 at 2.45 and 4 at 2.48 Å) [NaO₆ octahedron]", "Pu1": "6 O (2 at 1.87 and 4 at 2.08 Å) [PuO₆ octahedron, uneven bonds]", "Pu2": "6 O (2 at 1.84, 2 at 2.16 and 2 at 2.24 Å, the nearest two 180° apart) [PuO₆ octahedron, uneven bonds]", "O1 and O3": "2 Pu at 2.08 to 2.24 Å (179 to 180° apart) and 4 Rb at 3.05 to 3.07 Å", "O2 and O4": "1 Pu at 1.84 to 1.87 Å, 1 Na at 2.45 to 2.48 Å and 4 Rb at 3.05 to 3.09 Å"}, "shortest_distances_of_other_pairs_Å": {"Rb–Na": 3.74, "Rb–Pu": 3.74}, "lowest_mixture_of_other_formulas": [{"formula": "Rb2PuO4", "space_group": "I4/mmm", "share_of_atoms": 0.458, "formation_energy_eV_per_atom": -2.441, "structure_is_from": "the Materials Project"}, {"formula": "Rb2Pu2O7", "space_group": "P-1", "share_of_atoms": 0.339, "formation_energy_eV_per_atom": -2.572, "structure_is_by_analogy": true}, {"formula": "Na2PuO4", "space_group": "Pbam", "share_of_atoms": 0.162, "formation_energy_eV_per_atom": -2.438, "structure_is_by_analogy": true}, {"formula": "Rb2Na(O2)4", "space_group": "Immm", "share_of_atoms": 0.042, "formation_energy_eV_per_atom": -0.861, "structure_is_from": "Alexandria"}], "energy_above_that_mixture_meV_per_atom": -31}, "notes_on_the_results": {"notes": ["The crystal's structure is within 0.1 Å of space group I4/mmm.", "The crystal's relaxation began in space group Im-3m with 20 atoms in the primitive cell, and didn't keep that symmetry.", "Through its 6 O, Na shares corners with 6 Pu. Through its 6 O, each Pu shares corners with 2 Na and 4 Pu (Pu–O–Pu 179 to 180°). That count leaves out Rb.", "No other structure of this formula was found to lie lower.", "Occupations of the f shells' natural orbitals, out of 1 for each spin, with U = 1 eV on Pu: Pu1, majority 0.99, 0.60, 0.43 × 2, 0.25 × 2, 0.19 and minority 0.50, 0.29 × 2, 0.23 × 2, 0.19, 0.00; Pu2, majority 0.99, 0.98, 0.62, 0.33, 0.29, 0.22, 0.19 and minority 0.48, 0.24, 0.21, 0.15, 0.14, 0.07, 0.00. These 5f orbitals are found without spin–orbit coupling, which would mix them, so the real states are combinations of them.", "The electrons with a U may settle in several states, and this is the lowest that a search found in this cell. The orbitals with a U have less symmetry than the starting structure, and the atoms were free to follow.", "Whether the band gap is direct is left open, since the calculated cell is nearly 2 copies of a smaller one, whose bands it folds together."]}, "run_times": {"relaxation_and_ground_state": ["The learned potential PET-OMat, first guess at the structure, which DFT may not use (20 atoms): 9 s on 4 vCPUs (Intel Xeon).", "r²SCAN+U single point, 7 runs (20 atoms): from 16 s to 5.4 min (both of those: 3×3×3 k-mesh, spin-polarised) on 4 vCPUs, summing to 9.7 min.", "r²SCAN+U single point, 13 runs (spin-polarised): from 19 s (20 atoms, 60 k-points, light settings) to 2.3 min (40 atoms, 32 k-points, light settings) on 16 vCPUs (Intel Xeon), summing to 16 min.", "r²SCAN+U search for the lowest filling of the orbitals, 3 runs (20 atoms, spin-polarised, light settings): from 27 s (8 k-points) to 8.7 min (2×2×2 k-mesh) on 4 vCPUs, summing to 13 min.", "r²SCAN+U relaxation, 7 runs (spin-polarised): from 67 s (20 atoms, 5×5×5 k-mesh, 6 steps) to 11 min (20 atoms, 4×4×4 k-mesh, 10 steps) on 16 vCPUs, summing to 25 min.", "r²SCAN+U single point with band energies, 4 runs (20 atoms, spin-polarised): from 33 s (36 k-points, bands at 15 k-points) to 95 s (120 k-points, bands at 137 k-points) on 16 vCPUs (Intel Xeon), summing to 4.6 min.", "r²SCAN+U+SOC single point with band energies (20 atoms, 36 k-points, bands at 15 k-points): 3.6 min on 16 vCPUs (Intel Xeon).", "Together these used 14 vCPU-hours."]}}